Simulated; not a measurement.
{"formula": "Au5Zn6", "space_group": "Immm", "property": "orbital make-up of the electronic states", "method": {"name": "r²SCAN, with Löwdin's projections of the states", "program": "our DFT code", "known_error": "In our tests on 61 crystals, our DFT code and VASP agreed within 0.05 eV on a centre and 1 point on a share nine times in ten, but another choice of orbitals often changes a share by 10 to 60% of itself, and typically moves a centre by 0.1 eV, or by 0.3 for an early metal's d and 0.7 for a metal's p."}, "notes": ["Our DFT code projects the states on free atoms' orbitals, made orthogonal by Löwdin's method, and our own script averages over energy, so counts and shares are approximate.", "A shell's centre is the mean energy of the middle 80% of its filled states, over all its element's atoms, and its marks are the means around their 10% and 90% points. Its count includes its share of the bonds, so a formally empty shell has one too.", "In our tests against measurement (in arXiv:1505.05245 and arXiv:2007.11150), r²SCAN put the d states of Zn and Cd 1.6 to 3.2 eV too high.", "Energies are from the Fermi level, and states are counted down to −12 eV, or −17 for Zn 3d. A shell may have gaps between its marks, so its centre is a mean and needn't be a level. Weight in a distant band can pull a mark far out, and the centre too.", "Densities of states are of both spins, and are converged to about 5%, except beside narrow peaks and in dips. Those at the Fermi level are averaged over about 0.1 eV, so beside a steep edge they take in its tail.", "These states are calculated without spin–orbit coupling, which would split Au 5d."], "caution": "Some of these results are doubtful; see the notes after them.", "values": {"filled_shells": {"Au 5d": {"electrons_per_atom": 9.8, "centre_eV": -5.14, "lower_mark_eV": -7.2, "upper_mark_eV": -3.7}, "Zn 3d": {"electrons_per_atom": 10.0, "centre_eV": -7.75, "lower_mark_eV": -8.2, "upper_mark_eV": -6.7}}, "states_at_the_fermi_level_per_eV_per_atom": 0.27, "mean_states_per_eV_per_atom_in_ranges_from_the_fermi_level": {"−1.5 to 0 eV": 0.28, "−0.3 to 0 eV": 0.28, "0 to 0.3 eV": 0.24, "0 to 1.5 eV": 0.22}, "shares_at_the_fermi_level_percent": {"Au 5d": 11, "Zn 3d": 1, "the rest": 88}, "states_at_the_fermi_level_per_eV_per_atom_of_its_element": {"Au 5d": 0.064, "Zn 3d": 0.005}}, "structure": {"cell": {"a": 4.306, "b": 6.499, "c": 12.782}, "sites": [["Au", "2a", 0, 0, 0], ["Au", "4i", 0, 0, 0.3336], ["Au", "4j", 0.5, 0, 0.1714], ["Zn", "4h", 0, 0.2342, 0.5], ["Zn", "8l", 0, 0.2652, 0.1541]], "relaxed_in": "r²SCAN", "starting_structure": "a calculated one from the Alexandria database"}, "ground_state": {"method": "r²SCAN", "program": "our DFT code", "energy_above_hull_meV_per_atom": 16, "magnetic_order": "none"}, "notes_on_the_results": {"notes": ["Within 1.5 eV of the Fermi level the density of states, per eV and atom and averaged over about 0.1 eV, is highest (0.30) at −1.35 eV. Within 1.5 eV of the Fermi level it is lowest (0.20) at +1.25 eV.", "The rest of the states lies in shells that aren't named, such as most elements' outer s, or in no orbital, as between the atoms. At the Fermi level it is so large that the named shells are a poor description. Most metals' empty p shells aren't projected on, so their neighbours' counts and shares take in part of that weight."]}, "run_times": {"this_property": ["Our DFT code, r²SCAN single point with density of states (11 atoms, 9×9×9 k-mesh, 16×16×16 k-mesh for the density of states): 63 s on 16 vCPUs (AMD EPYC)."]}}